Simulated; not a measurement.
{"formula": "Ca2Al2O5", "space_group": "Fmmm", "property": "point defect", "of": {"defect": "Al on Ca's site"}, "method": {"name": "r²SCAN supercell at one k-point, searched from several starting structures in PBEsol, relaxed in VASP, given its energies by single points in our DFT code, corrected for its size, and set against HSE06's band edges", "program": "VASP 6.6.1 for the supercells' structures, with our DFT code for their energies, our DFT code for the band edges and the permittivity, and pydefect 0.10.1 for the correction", "known_error": "This sort of defect wasn't checked systematically, but donors' levels deeper than 0.1 eV were 0.4 eV from measured ones on average, and anion vacancies' 0.6 eV; formation energies were 0.5 eV off for Schottky and Frenkel pairs, nearly all in halides, and a like calculation of neutral oxygen vacancies was 0.8 eV off. All those tests but the oxygen vacancies' had VASP's energies for the supercells, and not our DFT code's. The cells weren't relaxed again in our DFT code, which would usually change the energies only slightly."}, "notes": ["Charges from +1 to −3 were calculated, in a supercell of 90 atoms whose images lie 11.0 Å apart. There, at one mean-value k-point, away from Γ, VASP relaxed 20 defect structures with PBEsol, and then, with r²SCAN, the best at each charge that the defect held. A relaxation stops, often at its first step in the second functional, once it is predicted to gain under 4 meV more in the first or 8 meV in the second, and that gain is counted. One that runs out of steps may have up to 50 meV left. The size correction (after Kumagai and Oba) uses a static permittivity of 9.8 to 11.7 by axis.", "The remaining notes are on the crystal's structure and ground state.", "The crystal lies 28 meV per atom above another structure of this formula, a measured one (COD 9002389) in space group Ima2.", "The gap in r²SCAN is typically 20 to 30% too narrow, by our tests."], "caution": "Some of these results are doubtful; see the notes after them.", "structure": {"cell": {"a": 7.439, "b": 7.616, "c": 14.447}, "sites": [["Ca", "16m", 0, 0.227, 0.1437], ["Al", "8d", 0.25, 0, 0.25], ["Al", "8g", 0.3232, 0, 0], ["O", "8f", 0.25, 0.25, 0.25], ["O", "8h", 0, 0.3356, 0], ["O", "8i", 0, 0, 0.2619], ["O", "16n", 0.2185, 0, 0.1082]], "relaxed_in": "r²SCAN", "starting_structure": "a calculated one from the Alexandria database"}, "values": {"host_band_gap_eV": 5.16, "stable_charges": [1, -1, -2], "further_charges_may_be_stable": true, "transition_levels": [{"charges": "+1/-1", "above_valence_band_eV": 4.42, "below_conduction_band_eV": 0.73}, {"charges": "-1/-2", "above_valence_band_eV": 5.14, "below_conduction_band_eV": 0.01}], "formation_energy_with_fermi_level_at_valence_band_top_eV": {"+1": -1.64, "-1": 7.21, "-2": 12.35}, "formation_energy_with_fermi_level_in_mid_gap_eV": 0.94, "growth_for_these_energies": {"favours_the_defect": "most", "chemical_potentials_from_elements_at_0_K_eV": {"Al": -0.14, "Ca": -0.9}, "in_equilibrium_with": ["the phases into which the crystal would decompose, in its place", "solid CaO from the Materials Project", "solid Ca₅Al₆O₁₄ from the Materials Project", "solid Ca₆Al₇O₁₆ from the Materials Project"]}, "opposite_growth": {"chemical_potentials_from_elements_at_0_K_eV": {"Al": -6.79, "Ca": -5.34}, "in_equilibrium_with": ["the phases into which the crystal would decompose, in its place", "O₂ gas at 1000 K and 1 bar", "solid CaO from the Materials Project", "solid Ca₅Al₆O₁₄ from the Materials Project"], "adds_to_formation_energy_eV": 2.22}, "unpaired_electrons": {"+1": 0, "-1": 0, "-2": 1}}, "ground_state": {"method": "r²SCAN", "program": "our DFT code", "energy_above_hull_meV_per_atom": 28, "magnetic_order": "none"}, "notes_on_the_results": {"notes": ["Aligned by the mean electrostatic potential, HSE06's valence-band top lies 0.80 eV below r²SCAN's, and its conduction-band bottom 0.19 eV above r²SCAN's, whose gap is 4.16 eV with the supercell's settings. Unless it is said below, a deep level stays put while those edges move, so its depth changes by that edge's shift.", "The formation energies and levels are from single points in our DFT code with r²SCAN, at the same k-point, on the structures that VASP relaxed: the perfect cell's and the defect's at charges of +1, 0, −1, −2 and −3. The elements' energies are our DFT code's too, as the chemical potentials are. The structures, the spins, the orbitals that decide which states count and the trapped electron's binding are VASP's. So are r²SCAN's own gap and band edges above.", "The level (+1/−1) is where those two charges cross, but the charge 0 may be stable between them, since the search for a trapped electron found only one that has at most a quarter of its orbital on any one atom, and whose depth this method can't give. Such a carrier can still be a small polaron that one atom shares with its neighbours. By r²SCAN or r²SCAN+rVV10, with the self-interaction taken out, most that we examined had over two thirds of their orbital on seven atoms. The charge of −1 may not be stable at all, since the state at a charge of 0 may lie lower.", "At a charge of +1, it has 6 O at 1.91 to 2.18 Å, where Ca had 7 O at 2.23 to 2.49 Å (of which 1 O is now 3.05 Å away), and lies 0.5 Å off the site. At a charge of −1, it has 3 O at 1.84 to 1.91 Å, where Ca had 7 O at 2.23 to 2.49 Å (of which 4 O are now 2.98 to 3.51 Å away), and lies 1.0 Å off the site, and one O atom has moved 1.4 Å off its site. At a charge of −2, with one unpaired electron and 45% of the atoms' spin on one Al, it has 3 O at 1.90 to 2.00 Å, where Ca had 7 O at 2.23 to 2.49 Å (of which 4 O are now 2.94 to 3.43 Å away), and lies 0.9 Å off the site, and one O atom has moved 1.4 Å off its site.", "These energies put the crystal 26 meV per atom above its competing phases of other formulas, which is within the functional's error, so it is taken as level with them, which narrows the chemical potentials' range or fixes them.", "That near the conduction-band bottom, and at so high a charge, (−1/−2) may not lie in the gap at all, given the error of the correction for the cell's size.", "These further numbers aren't settled. A state at a charge of 0 isn't counted, since a carrier might trap itself more deeply. If it is counted, then by r²SCAN's own states, at +1, 0, −1, −2 and −3, the metastable (+1/0) lies 0.39 eV below the conduction-band bottom. At a charge of 0 the search for a trapped electron found one that is bound by 0.82 eV, but only 18% of it lies on its leading atom. The distortion that traps the electron costs 2.05 eV, so that its light would peak at 2.29 eV.", "With the Fermi level at the valence-band top, the formation energy is 18.83 eV at a charge of −3. By these runs that charge is never stable, and in a larger cell the defect may not keep it.", "O₂ is taken as no richer than at 1000 K and 1 bar, and all else is at 0 K. With the Fermi level less than 1.64 eV above the valence-band top its energy is below zero, so it would form until it had pushed the Fermi level back.", "The level (−1/−2) lies inside r²SCAN's own conduction band, and would leave the gap if it moved with that edge to HSE06's. This Al has its usual valence at a charge of +1, so at −2 the last electrons may be trapped on the host's atoms beside it. Only the nearest neighbours are listed, so longer bonds may be left out. HSE06 often makes so wide a gap too narrow, by a few tenths of an eV or, in the widest, by over 2 eV, so levels may lie further from one edge or both than is given, and one just inside the true gap may be missed. The edges' error also passes into the formation energies of charged states, and of those with a shallow or localised carrier."]}, "run_times": {"this_property": ["Our DFT code, r²SCAN single point (18 atoms, 45 k-points): 8 s on 4 vCPUs (AMD EPYC).", "Our DFT code, HSE06 single point (18 atoms, 32 k-points): 25 s on 16 vCPUs (AMD EPYC).", "Our DFT code, r²SCAN single point with band energies (18 atoms, 96 k-points, bands at 4 k-points): 15 s on 4 vCPUs (AMD EPYC).", "Our DFT code, r²SCAN DFPT Γ-point phonons, permittivity and Born charges with their ground state (18 atoms, 45 k-points, further k-points of its own for the field's response): 24 s on 16 vCPUs (AMD EPYC).", "pydefect, finite-size charge corrections, 27 runs: 2 to 4 s each on 4 vCPUs (AMD EPYC), summing to 60 s.", "Our DFT code, r²SCAN single point, 6 runs (90 atoms, 1 k-point): from 23 s (charged cell) to 54 s (spin-polarised, charged cell) on 4 vCPUs (Intel Xeon), summing to 3.8 min.", "Its runs, timed or not, include those on the perfect crystal, and any on an element, but not those behind its hull of competing phases."]}}